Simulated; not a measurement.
{"formula": "CsSrFe2Br8", "space_group": "P-1", "property": "band gap", "method": {"name": "HSE06, without phonons or spin–orbit coupling", "program": "dft", "known_error": "In our tests on 44 magnetic insulators of 3d metals, HSE06 missed the measured gap, mostly an edge of absorption, by 0.7 eV on average, and was usually too wide."}, "notes": ["Coordinates of k are in the reciprocal axes of the conventional cell.", "The remaining notes are on the crystal's structure and ground state.", "r²SCAN+U+rVV10 can choose the wrong magnetic order, or give one to a crystal that really has none.", "With a U, an order of the d orbitals can distort a crystal far more than it really does."], "caution": "The crystal's structure or ground state is in some doubt; see the notes after the results.", "values": {"band_gap_eV": 1.22, "gap_type": "indirect, but nearly direct", "valence_top_at": "zone-boundary point k = (0.5, 0, −0.5)", "conduction_bottom_at": "Γ", "least_direct_gap_eV": 1.25, "least_direct_gap_at": "zone-boundary point k = (0, 0, 0.5)", "sizes_of_the_largest_moments_within_atomic_spheres_μB": {"Fe": 3.92, "Br": 0.16}}, "structure": {"cell": {"a": 7.786, "b": 10.55, "c": 10.937, "alpha": 102.03, "beta": 93.01, "gamma": 91.72}, "sites": [["Cs", "1a", 0, 0, 0], ["Cs", "1f", 0.5, 0, 0.5], ["Sr", "1c", 0, 0.5, 0], ["Sr", "1h", 0.5, 0.5, 0.5], ["Fe", "2i", 0.0167, 0.7188, 0.4187], ["Fe", "2i", 0.4797, 0.272, 0.087], ["Br", "2i", 0.0025, 0.5115, 0.2878], ["Br", "2i", 0.0566, 0.901, 0.3342], ["Br", "2i", 0.2324, 0.266, 0.4625], ["Br", "2i", 0.2408, 0.2776, 0.9299], ["Br", "2i", 0.2524, 0.7266, 0.0231], ["Br", "2i", 0.2521, 0.7266, 0.57], ["Br", "2i", 0.436, 0.0871, 0.1823], ["Br", "2i", 0.4775, 0.4911, 0.2289]], "relaxed_in": "r²SCAN+U+rVV10 (U = 2.5 eV on Fe)", "starting_structure": "a calculated one from the Alexandria database"}, "ground_state": {"method": "r²SCAN+U+rVV10", "program": "dft", "energy_above_hull_meV_per_atom": 96, "band_gap_eV": 0.64, "magnetic_order": "antiferromagnetic", "kind_of_order_is_decided_in_this_method": false}, "notes_on_the_results": {"notes": ["The remaining notes are on the crystal's structure and ground state.", "The crystal's relaxation began in space group C2/m with 12 atoms in the primitive cell, and didn't keep that symmetry.", "The magnetic order is undecided, since the lowest states are too close to rank with confidence.", "The gap depends on the order: in r²SCAN+U+rVV10 and on the same k-points, another state, with a net moment of 9.0 μB per formula unit, has a gap that is 0.07 eV narrower.", "Against the structure on which the magnetic orders were first compared, the lowest one's relaxation strains the crystal by up to 3.9% and shifts atoms by up to 0.50 Å."]}, "run_times": {"this_property": ["HSE06 single point with band energies (24 atoms, 8 k-points, bands at 5 k-points, spin-polarised): 90 s on 32 vCPUs (AMD EPYC)."]}}